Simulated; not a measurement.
{"material": "amorphous Ca₀.₈Ta₀.₂O₁.₃ on GaN", "family": "amorphous insulators on GaN and silicon carbide", "design": {"channel": "GaN", "host": "Ca", "guest": "Ta", "share": 0.2, "nitrogen": 0}, "what": "band alignment of amorphous Ca₀.₈Ta₀.₂O₁.₃ on GaN(0001)", "method": "The line-up is the mean of 10 stacks in r²SCAN, and the insulator's edges are the median of 6 vibrating cells in dielectric-dependent PBE0. All were quenched with the learned potential PET-MAD. The channel's edges are HSE06's, with spin–orbit coupling. The code is our DFT code, but for the channel's lattice and spin–orbit shift and the permittivity, which are VASP's. The interfaces are abrupt, with no interlayer. A stack has a gap if r²SCAN gives it over 0.3 eV at its one k-point. The others are averaged in, and the barriers are unsound if they are the majority. The optical permittivity is from r²SCAN in VASP.", "check_against_measurements": {"summary": "Barriers for holes were compared with 18 photoemission values from three groups, mostly of simple oxides on GaN. A change of insulator within one group's values was 0.63 eV off, against 1.03 eV for predicting no change, but among the metal oxides alone it was hardly better than predicting no change. Barriers for electrons failed the same check (1.6 eV off, no better than no change), and oxynitrides, the interface's own dipole and the other properties are unchecked.", "properties": {"barrier for holes": {"bar": "missed, with an error in a change of 0.63 eV, where 0.5 was allowed and predicting no change gives 1.03", "least_change_taken_as_resolved": "0.65 eV"}}, "failed": {"barrier for electrons": "an error in a change of 1.63 eV, against a bar of 0.50 and 1.60 for predicting no change"}}, "known_limit": "Against 12 measured cases on GaN and SiC, ten of this method's conduction edges were within about 0.8 eV, as often high as low. MgO's was about 3 eV too low, and that of an oxide of Al and Ti 1.5 eV too high. So a change in the barrier for electrons between insulators was no better than predicting none.", "caveats": ["By our own rule, a cell is partly crystallised if its cations' strongest Bragg peak is over half a perfect crystal's. Glassy ones have 0.15 to 0.4 of it, and some lie between.", "The hybrid's gaps of these glasses can miss those of real films by about 2 eV either way. Silica's is 9.9 eV against a measured 8.9 (Afanas'ev and Stesmans, 2000), and MgO's barriers on GaN are 2.3 eV for holes and 0.1 for electrons, against a measured 1.2 and 2.8 (Supardan and colleagues, 2019)."], "percent_of_stacks_with_a_gap": 100.0, "channel_gap_ev": 3.154, "values": {"electron_barrier_ev": 1.657, "hole_barrier_ev": 0.678, "insulator_gap_ev": 5.489}, "standard_errors_of_sampling": {"electron_barrier_ev": 0.15, "hole_barrier_ev": 0.147, "insulator_gap_ev": 0.11}, "partly_crystallised_but_counted_with_the_rest": {"stacks": "0 of 10", "cells_of_the_glass": "0 of 6"}, "definitions": "The barrier for holes is the channel's valence edge less the insulator's, and that for electrons is the insulator's conduction edge less the channel's. By our own rule, the glass's valence edge passes over one filled level for every 20 anions, which in oxides usually puts it 0.2 to 0.7 eV under the highest, and with nitrogen can put it further. Its conduction edge passes over up to as many empty levels that are spread over fewer than ten atoms.", "run_times": ["r²SCAN and HSE06 on the channel's crystal in our DFT code (4 atoms): 11 s on 16 vCPUs (Intel Xeon).", "melt, quench and vibrations of the glass with PET-MAD, 6 runs (115 atoms): 1,773 to 2,283 s each on 4 vCPUs (AMD EPYC).", "r²SCAN relaxation of the glass in our DFT code, 6 runs (115 atoms): 332 to 1,734 s each on 16 vCPUs (Intel Xeon).", "levels of the glass in our DFT code, once with HSE06 and twice with dielectric-dependent PBE0, 6 runs (115 atoms): 503 to 662 s each on 16 vCPUs (Intel Xeon).", "melt and quench of the insulator on the channel with PET-MAD, 10 runs (292 atoms): 1,267 to 3,493 s each on 16 vCPUs (AMD EPYC, Intel Xeon).", "r²SCAN relaxation of the stack in our DFT code, 10 runs (382 atoms): 546 to 2,180 s each on 16 vCPUs (Intel Xeon)."]}